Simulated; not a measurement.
{"formula": "LaIrGa4", "space_group": "Cmcm", "property": "Mössbauer parameters", "of": {"nucleus": "193Ir"}, "method": {"name": "r²SCAN", "program": "dft", "known_error": "These runs use's own PAW data, which differ from the ground state's."}, "notes": ["Spin–orbit coupling is left out, which can move the gradients at and beside Ir. In our tests it moved some heavy elements' by next to nothing, and Bi's in Bi₂Se₃ by over half."], "structure": {"cell": {"a": 4.304, "b": 16.098, "c": 6.661}, "sites": [["La", "4c", 0, 0.3819, 0.25], ["Ir", "4c", 0, 0.7207, 0.25], ["Ga", "4a", 0, 0, 0], ["Ga", "4c", 0, 0.5696, 0.25], ["Ga", "8f", 0, 0.1865, 0.0528]], "relaxed_in": "r²SCAN", "starting_structure": "a calculated one from the Alexandria database"}, "values": {"sites": {"Ir": {"isomer_shift_mm_per_s": 0.44, "quadrupole_splitting_mm_per_s": 1.54, "Vzz_1e21_V_per_m2": 9.72, "asymmetry": 0.39, "Vzz_axis": "along c"}}}, "ground_state": {"method": "r²SCAN", "program": "dft", "energy_above_hull_meV_per_atom": 49, "magnetic_order": "none"}, "notes_on_the_results": {"notes": ["The parameters are for atoms at rest. Velocities are for the γ ray of 73 keV. The splitting has the sign of eQVzz, for the ground level's tabulated quadrupole moment Q of +751 mb (Stone, IAEA, INDC(NDS)-0833, 2021).", "By Löwdin's projections in the DFT code, Ir's d orbitals hold 8.11 electrons, and dxy + dx²−y² − (dxz + dyz)/2 − dz² is −0.03, with z along the axis of Vzz. These counts move charge from anions to cations, so they compare only between sites with like neighbours, and to about 0.03 electron. A positive imbalance makes Vzz more positive, but uneven p orbitals, which aren't counted, often outweigh it.", "The isomer shift is against Ir metal, from the density at the nucleus by a straight line that is fitted to the measured shifts of 7 sites. So few sites make the known error itself unsure, and five of them are complex ions, which we calculated in salts of our own choice."]}, "run_times": {"this_property": ["r²SCAN single point with electric field gradients (12 atoms, 800 k-points): 73 s on 4 vCPUs (Intel Xeon).", "r²SCAN single point with electric field gradients on a coarser k-mesh as a check (12 atoms, 360 k-points): 39 s on 4 vCPUs (Intel Xeon).", "r²SCAN single point (12 atoms, 360 k-points): 49 s on 4 vCPUs (AMD EPYC).", "Together these used 11 vCPU-minutes."]}}